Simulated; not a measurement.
{"material": "amorphous SiO₂/largely crystalline HfO₂ with an oxide layer of 75% Pb and 25% Th", "family": "dipole layers between amorphous silica and largely crystalline hafnia", "design": {"dopant": "Pb", "codopant": "Th", "share": 25}, "added_cations_1e14_per_cm2": {"Pb": 5.44, "Th": 1.81}, "method": "Learned potentials made this structure. NEP89 quenched the two films, and PET-MAD relaxed them, and then, with every mass set to 25 u, melted the middle of the stack at 5000 K, held it at 3200 K for 4.5 ps, cooled it to 1400 K in 9 ps and then to 100 K, and relaxed it. r²SCAN at 500 eV (PAW, Γ point, dipole correction) then relaxed it for up to 12 steps, towards 0.12 eV/Å. Atoms tagged 0 stayed where the potentials put them, and those tagged 2 moved as one body. The undoped stacks' and crystalline oxides' values were calculated beforehand in the DFT code, with the same PAW files. A threshold shift is the vacuum step of a blank, which is the same stack with a layer of HfO₂, less this stack's.", "check_against_measurements": "This method missed its check: for six elements, differences between mean shifts were 0.32 V off, where 0.25 was allowed and predicting no change gives 0.44. That supports a large change's direction, and not its size. The other quantities are unchecked. No measured shift was compared for Pb. No measured shift was compared for Th.", "limits": "There is no silicon channel, gate metal or fixed charge, and the layer was put at the interface by hand. The potentials have no explicit long-range electrostatics. PET-MAD's energies favour large dipoles more than r²SCAN's do, so it probably exaggerates differences between layers. The slab's free faces can set its gap. The melt's height is fixed by an assumed volume for each oxide, which the added thickness mostly repeats.", "note": "This is one small glass. Its step scatters from glass to glass by 0.6 to 1.2 V, depending on the layer, so only the mean of many is a prediction. A state's shares are as the DFT code divides it among the atoms, and another division would give other shares.", "zero_of_the_shifts": "The blank only adds HfO₂ to HfO₂, which should shift nothing, yet its vacuum step lies 0.26 ± 0.05 V from that of the stack with no layer, for an unknown cause. So the zero of these shifts is unsure by about that much, and those from the blank were mostly more negative than the measured ones.", "threshold_shift_of_all_cells_V": {"mean": -0.705, "standard_error": 0.078, "cells": 128, "mean_from_the_stack_with_no_layer": -0.44}, "r2SCAN": {"vacuum_step_hafnia_less_silica_eV": -0.72, "slab_gap_eV": 3.35, "highest_filled_state_shares": {"O": 0.77, "Si": 0.02, "Hf": 0.02, "Pb": 0.18, "Th": 0.01}, "lowest_empty_state_shares": {"O": 0.38, "Si": 0.0, "Hf": 0.13, "Pb": 0.48, "Th": 0.01}, "threshold_shift_V": -0.805, "largest_force_left_eV_per_angstrom": 0.067, "dopants": {"Pb": {"effective_coordination_number": 3.61, "oxygen_bond_angstrom": 2.415, "share_of_its_oxygens_on_Si": 0.67, "share_of_its_oxygens_on_Hf": 0.38}, "Th": {"effective_coordination_number": 6.18, "oxygen_bond_angstrom": 2.358, "share_of_its_oxygens_on_Si": 0.4, "share_of_its_oxygens_on_Hf": 0.6}}, "Si_O_Si_bridges": 42, "oxygens_on_one_Si": 12, "O_O_bonds": 0}, "structure_from_the_learned_potentials": {"cell_angstrom": [10.5, 10.5, 30.0], "elements": "O Si Si O O O Si O O O O Si O Si Si O Si Si O O O Si Si O O O O O O O O O Si O O O Si Si O O O Si O O O O Si O Si O Si O O O O Si O O Si Si O O Si Si O O Si O Si O O O Hf O O Hf O O Hf O O O Hf Hf Hf O O Hf O O Hf O O Hf O O O Hf O O O O O O Hf Hf O O O O O O O O O O O Hf Hf O O O O O O Hf Hf O O Hf O O Hf Hf Hf O O O O Hf O Hf Hf Hf O Pb O Th O O Pb O O Pb O Pb O Pb O O Pb Th", "tags": "110111100111101011111011101101111001010000000011000001100111110010010000122122112221122122111222111111122111211212221221112122122211222221111221111111111111111111", "positions_angstrom": [[1.392, 2.417, 9.726], [1.712, 8.082, 9.599], [0.545, 3.571, 9.014], [2.502, 3.806, 11.716], [0.146, 4.655, 10.159], [3.675, 3.038, 13.928], [4.37, 6.909, 13.937], [4.433, 6.752, 5.427], [5.133, 9.379, 5.923], [5.564, 8.746, 10.381], [4.844, 5.513, 9.646], [10.103, 6.086, 10.731], [9.44, 2.65, 14.888], [8.955, 9.348, 7.064], [2.692, 9.503, 14.28], [5.259, 4.156, 5.483], [9.378, 1.638, 11.609], [8.418, 1.524, 14.373], [0.196, 2.414, 12.095], [1.462, 4.431, 14.038], [9.853, 5.963, 12.305], [8.358, 6.497, 8.317], [3.209, 10.339, 11.342], [7.67, 7.901, 11.795], [5.115, 6.561, 15.359], [4.256, 7.725, 7.865], [8.816, 6.45, 9.835], [0.474, 7.502, 10.495], [6.817, 6.023, 8.241], [5.509, 0.864, 18.504], [6.309, 9.997, 12.704], [3.346, 0.109, 15.286], [5.65, 10.195, 9.629], [9.848, 2.943, 8.04], [9.446, 10.3, 8.278], [1.109, 9.505, 14.396], [4.066, 5.213, 5.861], [1.652, 2.501, 11.325], [5.896, 3.523, 7.894], [5.955, 1.586, 5.968], [10.474, 4.151, 5.75], [6.244, 3.152, 6.348], [1.408, 8.662, 8.101], [2.59, 8.597, 5.86], [10.284, 9.016, 6.138], [8.441, 7.936, 7.638], [6.246, 8.582, 11.932], [9.557, 0.024, 11.109], [6.064, 0.06, 6.582], [7.864, 3.404, 6.161], [1.165, 8.214, 6.568], [2.559, 4.74, 5.414], [1.379, 4.453, 7.917], [7.214, 0.11, 9.812], [2.358, 1.138, 11.727], [1.242, 4.994, 6.365], [0.971, 6.608, 6.396], [2.578, 6.722, 9.506], [2.872, 4.248, 13.278], [8.778, 0.407, 9.638], [4.514, 0.503, 10.532], [6.783, 3.998, 10.248], [9.262, 3.897, 6.825], [3.867, 6.323, 8.654], [2.431, 9.31, 10.367], [5.434, 0.229, 8.081], [4.122, 8.143, 6.266], [8.211, 1.897, 12.711], [6.134, 4.733, 8.955], [9.126, 5.378, 7.467], [7.634, 10.082, 6.424], [3.843, 5.244, 7.46], [2.155, 0.049, 20.325], [5.661, 7.609, 22.77], [5.66, 10.332, 22.576], [3.539, 7.322, 16.86], [9.161, 7.609, 22.768], [7.413, 5.123, 24.531], [4.062, 4.215, 17.828], [0.144, 3.719, 20.438], [9.163, 10.332, 22.577], [0.41, 2.682, 24.581], [9.161, 3.83, 24.158], [9.233, 5.408, 20.286], [6.854, 6.45, 16.47], [3.91, 5.123, 24.531], [9.159, 2.358, 22.768], [3.951, 0.444, 17.358], [3.91, 7.931, 24.583], [7.41, 2.681, 24.586], [9.22, 2.144, 20.166], [3.891, 1.021, 20.969], [8.795, 10.451, 14.422], [9.162, 9.079, 24.16], [0.412, 7.931, 24.583], [0.412, 10.374, 24.534], [1.856, 7.71, 17.853], [2.045, 4.351, 20.626], [7.838, 7.92, 15.585], [7.479, 1.175, 20.879], [7.505, 6.411, 20.905], [6.232, 8.913, 20.143], [0.845, 8.952, 20.321], [0.41, 5.124, 24.531], [2.162, 3.829, 24.158], [0.732, 5.79, 17.386], [4.493, 6.388, 18.327], [7.934, 5.012, 15.64], [7.411, 10.372, 24.533], [3.728, 2.466, 16.871], [3.516, 3.533, 19.632], [9.163, 5.083, 22.574], [9.047, 1.548, 18.347], [2.162, 10.332, 22.576], [5.662, 5.083, 22.575], [5.662, 2.358, 22.771], [9.769, 6.33, 18.649], [5.662, 3.83, 24.158], [7.41, 6.494, 23.058], [1.917, 5.5, 19.082], [0.128, 6.728, 15.671], [0.532, 6.339, 21.013], [2.162, 2.358, 22.768], [7.107, 1.751, 15.294], [3.911, 2.682, 24.584], [3.911, 1.243, 23.059], [5.786, 7.051, 19.905], [7.412, 7.931, 24.585], [2.16, 5.083, 22.575], [2.161, 9.079, 24.159], [0.359, 1.093, 20.892], [3.791, 6.44, 20.903], [0.41, 6.493, 23.057], [5.662, 9.08, 24.16], [0.41, 1.243, 23.058], [2.161, 7.61, 22.767], [3.911, 10.373, 24.534], [2.323, 0.501, 18.402], [10.252, 4.202, 16.764], [2.165, 7.455, 19.947], [3.252, 7.942, 14.651], [7.41, 1.244, 23.06], [3.91, 6.494, 23.057], [5.683, 0.268, 20.362], [6.028, 4.312, 17.381], [5.906, 2.726, 11.756], [8.263, 3.832, 19.473], [8.025, 3.148, 17.109], [5.285, 7.586, 12.834], [8.891, 1.996, 10.095], [9.481, 8.591, 12.737], [3.427, 8.996, 20.034], [4.497, 9.001, 17.1], [2.072, 2.229, 15.347], [3.37, 9.637, 12.781], [6.433, 9.824, 14.978], [7.005, 6.924, 18.337], [10.057, 8.965, 16.127], [2.752, 5.305, 16.638], [3.676, 5.653, 13.229], [9.143, 9.048, 20.562], [9.873, 4.959, 14.443]]}, "structure_after_r2SCAN": {"cell_angstrom": [10.5, 10.5, 30.0], "elements": "O Si Si O O O Si O O O O Si O Si Si O Si Si O O O Si Si O O O O O O O O O Si O O O Si Si O O O Si O O O O Si O Si O Si O O O O Si O O Si Si O O Si Si O O Si O Si O O O Hf O O Hf O O Hf O O O Hf Hf Hf O O Hf O O Hf O O Hf O O O Hf O O O O O O Hf Hf O O O O O O O O O O O Hf Hf O O O O O O Hf Hf O O Hf O O Hf Hf Hf O O O O Hf O Hf Hf Hf O Pb O Th O O Pb O O Pb O Pb O Pb O O Pb Th", "tags": "110111100111101011111011101101111001010000000011000001100111110010010000122122112221122122111222111111122111211212221221112122122211222221111221111111111111111111", "positions_angstrom": [[1.473, 2.424, 9.659], [1.725, 8.072, 9.576], [0.545, 3.571, 9.014], [2.865, 3.766, 11.495], [0.178, 4.65, 10.16], [4.404, 3.036, 13.478], [5.021, 6.819, 13.698], [4.433, 6.752, 5.427], [5.133, 9.379, 5.923], [6.0, 8.772, 10.247], [4.849, 5.533, 9.638], [10.108, 6.076, 10.716], [10.084, 2.449, 14.84], [8.955, 9.348, 7.064], [3.253, 9.377, 14.251], [5.259, 4.156, 5.483], [9.666, 1.707, 11.598], [8.99, 1.379, 14.354], [0.474, 2.54, 12.057], [2.138, 4.322, 13.9], [10.017, 5.942, 12.308], [8.358, 6.497, 8.317], [3.323, 10.284, 11.283], [8.249, 8.307, 11.666], [5.842, 6.4, 15.05], [4.256, 7.725, 7.865], [8.796, 6.396, 9.844], [0.458, 7.494, 10.416], [6.817, 6.023, 8.241], [6.499, 0.66, 18.268], [6.534, 10.109, 12.573], [4.048, 0.015, 15.107], [5.82, 10.244, 9.593], [9.848, 2.943, 8.04], [9.446, 10.3, 8.278], [1.712, 9.319, 14.608], [4.066, 5.213, 5.861], [1.901, 2.513, 11.22], [5.896, 3.523, 7.894], [5.955, 1.586, 5.968], [10.474, 4.151, 5.75], [6.244, 3.152, 6.348], [1.408, 8.662, 8.101], [2.59, 8.597, 5.86], [10.284, 9.016, 6.138], [8.441, 7.936, 7.638], [6.721, 8.722, 11.782], [9.824, 0.124, 11.027], [6.064, 0.06, 6.582], [7.864, 3.404, 6.161], [1.165, 8.214, 6.568], [2.559, 4.74, 5.414], [1.379, 4.453, 7.917], [7.307, 0.401, 9.767], [2.497, 1.104, 11.681], [1.242, 4.994, 6.365], [0.971, 6.608, 6.396], [2.571, 6.706, 9.494], [3.457, 4.232, 12.982], [8.907, 0.524, 9.64], [4.615, 0.41, 10.484], [6.792, 4.004, 10.231], [9.262, 3.897, 6.825], [3.867, 6.323, 8.654], [2.456, 9.281, 10.358], [5.434, 0.229, 8.081], [4.122, 8.143, 6.266], [8.591, 1.893, 12.787], [6.134, 4.733, 8.955], [9.126, 5.378, 7.467], [7.634, 10.082, 6.424], [3.843, 5.244, 7.46], [3.26, -0.301, 20.141], [6.803, 7.259, 22.536], [6.802, 9.983, 22.343], [4.41, 7.224, 16.605], [10.302, 7.259, 22.535], [8.554, 4.773, 24.297], [4.864, 4.084, 17.656], [1.224, 3.386, 20.161], [10.305, 9.982, 22.343], [1.552, 2.332, 24.347], [10.303, 3.48, 23.924], [10.315, 5.078, 20.102], [7.518, 6.151, 16.35], [5.052, 4.774, 24.298], [10.301, 2.008, 22.535], [4.883, 0.374, 17.131], [5.052, 7.582, 24.35], [8.552, 2.331, 24.353], [10.334, 1.805, 19.938], [5.006, 0.672, 20.749], [9.384, 10.319, 14.233], [10.304, 8.729, 23.926], [1.553, 7.581, 24.349], [1.554, 10.024, 24.3], [2.778, 7.464, 17.688], [3.094, 4.033, 20.404], [8.535, 7.627, 15.431], [8.595, 0.843, 20.646], [8.618, 6.138, 20.691], [7.326, 8.634, 19.84], [1.947, 8.592, 20.203], [1.552, 4.774, 24.298], [3.303, 3.479, 23.924], [1.684, 5.55, 17.15], [5.553, 6.294, 17.948], [8.658, 4.759, 15.544], [8.552, 10.022, 24.3], [4.52, 2.372, 16.62], [4.543, 3.187, 19.42], [10.304, 4.733, 22.34], [10.062, 1.271, 18.13], [3.304, 9.982, 22.343], [6.803, 4.733, 22.341], [6.803, 2.008, 22.537], [10.864, 6.12, 18.558], [6.803, 3.48, 23.924], [8.552, 6.144, 22.824], [3.081, 5.134, 18.764], [0.868, 6.516, 15.555], [1.729, 5.916, 20.782], [3.303, 2.008, 22.535], [7.776, 1.511, 15.412], [5.053, 2.332, 24.35], [5.052, 0.893, 22.826], [6.864, 6.768, 19.687], [8.553, 7.581, 24.351], [3.302, 4.733, 22.341], [3.303, 8.729, 23.925], [1.474, 0.758, 20.661], [4.928, 6.103, 20.63], [1.552, 6.143, 22.823], [6.804, 8.73, 23.926], [1.551, 0.893, 22.824], [3.302, 7.26, 22.533], [5.053, 10.023, 24.301], [3.341, 0.28, 18.251], [11.106, 4.002, 16.597], [3.247, 7.12, 19.72], [3.95, 7.849, 14.498], [8.552, 0.894, 22.826], [5.052, 6.144, 22.823], [6.794, -0.006, 20.096], [6.827, 4.103, 17.257], [6.171, 2.496, 11.765], [9.3, 3.519, 19.34], [8.874, 2.922, 17.052], [5.921, 7.551, 12.624], [9.068, 2.116, 10.142], [10.132, 8.662, 12.65], [4.507, 8.65, 19.776], [5.367, 8.924, 16.782], [2.85, 2.134, 15.13], [3.605, 9.535, 12.662], [7.113, 9.555, 14.808], [8.086, 6.55, 18.153], [10.622, 8.598, 16.174], [3.626, 5.199, 16.334], [4.219, 5.658, 12.933], [10.233, 8.705, 20.299], [10.513, 4.794, 14.314]]}, "run_times": ["melt and quench of 2 cells with the learned potential PET-MAD, 64 runs (162 atoms): 2,107 to 6,017 s each on 4 vCPUs (AMD EPYC, Intel Xeon).", "r²SCAN relaxation, 128 runs (162 atoms): 150 to 1,161 s each on 16 vCPUs (AMD EPYC, Intel Xeon).", "HSE06 single point, 4 runs (162 atoms): 513 to 1,019 s each on 16 vCPUs (AMD EPYC, Intel Xeon)."]}